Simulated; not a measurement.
{"formula": "Y6AlS3", "space_group": "P2_1/m", "property": "Bader charges", "method": {"name": "r²SCAN+rVV10, with Bader's analysis of the density", "program": "our DFT code", "known_error": "In our tests on over 100 crystals, our DFT code's and VASP's mean charges of an element differed by 0.01 e in the median, and by about 0.3 e at most, in perchlorates, where our DFT code's match a calculation with all the electrons."}, "notes": ["Sites are numbered by element in the order of the structure's list, and are given only where an element's atoms differ by 0.05 e or more.", "A Bader charge is not an oxidation state: in a salt it's usually smaller, and in an alloy it also counts how the atoms share the space.", "Our own script averages the atoms' charges, and gives any maximum of the density on a bond between two like atoms of a non-metal or metalloid to those atoms.", "The remaining notes are on the crystal's structure and ground state.", "r²SCAN+rVV10 can give a metal moments that are too large, or that the real one lacks, and can choose the wrong order."], "caution": "Some of these results are doubtful; see the notes after them.", "values": {"mean_charges_e": null}, "structure": {"cell": {"a": 11.672, "b": 3.875, "c": 12.141, "beta": 115.19}, "sites": [["Y", "2e", 0.0349, 0.25, 0.3959], ["Y", "2e", 0.2641, 0.25, 0.7753], ["Y", "2e", 0.42, 0.25, 0.5757], ["Y", "2e", 0.4325, 0.25, 0.1271], ["Y", "2e", 0.7806, 0.25, 0.7273], ["Y", "2e", 0.888, 0.25, 0.0532], ["Al", "2e", 0.7809, 0.25, 0.4334], ["S", "2e", 0.0342, 0.25, 0.7772], ["S", "2e", 0.4019, 0.25, 0.3437], ["S", "2e", 0.6456, 0.25, 0.0533]], "relaxed_in": "r²SCAN+rVV10", "starting_structure": "a calculated one from the Alexandria database"}, "ground_state": {"method": "r²SCAN+rVV10", "program": "our DFT code", "energy_above_hull_meV_per_atom": 63, "magnetic_order": "ferromagnetic", "kind_of_order_is_decided_in_this_method": false}, "notes_on_the_results": {"notes": ["A run for this analysis departs from the ground state's: a moment differs by 0.31 μB. So one of the two isn't converged, or they are in different states. For that reason its figures, which follow, don't count as the crystal's values.", "Bader charges, in e, as each element's mean: Y +1.28, Al −2.15 and S −1.79.", "The density has maxima away from the nuclei, whose 0.16 electrons per formula unit belong to no atom.", "Where an element's atoms differ, their charges by site are: Y1 +1.34, Y2 +1.46, Y3 +1.49, Y4 +1.32, Y5 +1.21, Y6 +0.86, S1 −1.85, S2 −1.81 and S3 −1.71.", "The atoms' regions have mean volumes, in Å³, of: Y 21.2, Al 37.2 and S 27.5.", "The remaining notes are on the crystal's structure and ground state.", "The magnetic order is undecided, since a rougher run with opposed spins, which are slight within the atomic spheres, ended near or below parallel spins and wasn't followed up.", "In its magnetic order, a distortion shifts atoms by up to 0.01 Å, which is averaged out in the structure that is given."]}, "run_times": {"this_property": ["Our DFT code, r²SCAN+rVV10 single point with Bader charges (20 atoms, 192 k-points, spin-polarised): 17 min on 16 vCPUs (AMD EPYC)."]}}